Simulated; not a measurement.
{"formula": "Ba2TiS4", "space_group": "P2_1/m", "property": "point defect", "of": {"defect": "K on Ba's site", "site": ["Ba", "2e", 0.2054, 0.25, 0.0388]}, "method": {"name": "r²SCAN+rVV10 supercell at one k-point, searched from several starting structures in PBEsol, corrected for its size, and set against HSE06's band edges", "program": "VASP 6.6.1, with our DFT code for the band edges and the permittivity, and pydefect 0.10.1 for the correction", "known_error": "Twenty-four acceptors' levels were 0.26 eV from measured ones on average, and mostly too deep; formation energies were 0.5 eV off for Schottky and Frenkel pairs, nearly all in halides, and a like calculation of neutral oxygen vacancies was 0.8 eV off."}, "notes": ["Only the nearest neighbours are listed, so longer bonds may be left out.", "The remaining notes are on the crystal's structure and ground state.", "The gap in r²SCAN+rVV10 is typically 20 to 30% too narrow, by our tests."], "caution": "Some of these results are doubtful; see the notes after them.", "structure": {"cell": {"a": 6.809, "b": 6.763, "c": 8.972, "beta": 109.54}, "sites": [["Ba", "2e", 0.2054, 0.25, 0.0388], ["Ba", "2e", 0.299, 0.25, 0.5794], ["Ti", "2e", 0.791, 0.25, 0.2116], ["S", "2e", 0.5777, 0.25, 0.3582], ["S", "2e", 0.63, 0.25, 0.9462], ["S", "4f", -0.0097, 0.0059, 0.7241]], "relaxed_in": "r²SCAN+rVV10", "starting_structure": "a calculated one from the Alexandria database"}, "values": {"stable_charges": null, "transition_levels": null, "formation_energy_with_fermi_level_at_valence_band_top_eV": null, "formation_energy_with_fermi_level_in_mid_gap_eV": null}, "ground_state": {"method": "r²SCAN+rVV10", "program": "our DFT code", "energy_above_hull_meV_per_atom": 0, "magnetic_order": "none"}, "notes_on_the_results": {"notes": ["Charges from +1 to −1 were calculated, in a supercell of 56 atoms whose images lie 11.5 Å apart. There, at one mean-value k-point, away from Γ, VASP relaxed nine defect structures with PBEsol, and then, with r²SCAN+rVV10, the best at each charge that the defect held. A relaxation stops, often at its first step in the second functional, once it is predicted to gain under 4 meV more in the first or 8 meV in the second, and that gain is counted. One that runs out of steps may have up to 50 meV left. The size correction (after Kumagai and Oba) uses a static permittivity of 9.8 to 15.8 by axis. Of two sites it is on the one that is lowest at a charge of −1, by 0.02 eV in PBEsol. Its other charges were started only there, and on another site its levels may differ.", "The band edges are HSE06's, by our DFT code, 3.3 eV apart. Aligned by the mean electrostatic potential, HSE06's valence-band top lies 0.35 eV below r²SCAN+rVV10's, and its conduction-band bottom 0.33 eV above r²SCAN+rVV10's, whose gap is 2.62 eV with the supercell's settings. Unless it is said below, a deep level stays put while those edges move, so its depth changes by that edge's shift.", "The defect's levels aren't settled, since at a charge of +1 the whole cell rearranged. Started from the same rearrangement, the perfect supercell gains nothing that matters in PBEsol, so the rearrangement is the defect's own, and reaches too far for this cell.", "The study goes on without counting those runs of the defect, so none of the numbers below is settled. That leaves no calculated state at a charge of +1, though one there may be stable. It may lie far lower, so any formation energy below may be far too high, and any charge beyond those that were calculated is a guess. As the Fermi level rises through the gap, the defect's charge goes from 0 to −1. (0/−1) lies 0.68 eV above the valence-band top and 2.62 eV below the conduction-band bottom: its hole traps itself on a pair of S that were 3.33 Å apart. That comes from the closed shell's own orbital, counted from the band edge, which avoids the self-interaction that spreads such a carrier. This level moves with that edge, so HSE06's shift is no part of its depth. In our tests a carrier that spreads this far over its neighbours came out 0.2 to 0.3 eV too deep in a cell of the usual size.", "At a charge of −1, it has 9 S at 3.11 to 3.77 Å and 2 Ti at 3.67 to 3.71 Å, where Ba had 9 S at 3.13 to 3.72 Å and 2 Ti at 3.65 to 3.76 Å. At a charge of 0 the defect has the trapped hole. It is shared by two S, which close from 3.33 to 3.10 Å and hold 25% of its orbital each.", "Formation energy, not settled: −0.02 eV with the Fermi level in mid-gap (0.96 eV at the valence-band top and −1.67 eV at the conduction-band bottom), under the conditions of growth that favour the defect most, with chemical potentials, counted from the elements at 0 K, of −2.33 eV for K and −4.95 eV for Ba, in equilibrium with solid BaTiS₃ from Alexandria, solid BaS₃ from the Materials Project and solid K₂TiS₃ from the Materials Project. Where the energy is below zero, the defect would form until it had moved the Fermi level.", "At a charge of 0 the defect can capture an electron from the conduction-band bottom, which frees 2.62 eV. Its luminescence isn't settled, since its levels aren't, so these numbers are only for information. The atoms then move, by 3.1 amu^½ Å in mass-weighted distance, and give 0.46 eV to phonons, so the emission peaks at 2.16 eV. Of that relaxation, 0.19 eV is the correction for the cell's size, mostly for the ions' polarisation beyond it. The motion and its forces are only those within the cell. By the forces that set off that motion, the phonons' mean energy is 37 meV, and so the Huang–Rhys factor is 12. That makes the band 0.31 eV wide at half its height in the cold, and 0.39 eV at 300 K. The two states' parabolas cross 2.5 eV up, which is the classical barrier to capture without light. Any error in HSE06's gap passes into these energies.", "At a charge of +1 at least one starting structure didn't settle, or rearranged the whole cell, and is left out.", "These further numbers aren't settled. A state at a charge of +1 isn't counted, since the whole cell rearranged. If it is counted, then by r²SCAN+rVV10's own states, at +1, 0 and −1, without the trapped one, (+1/−1) lies 0.19 eV above the valence-band top.", "Another form of this crystal is 3 meV per atom lower, so this one may be unstable to a distortion that this supercell can't hold."]}, "run_times": {"this_property": ["Our DFT code, r²SCAN single point, 2 runs (14 atoms): 12 s (24 k-points) and 25 s (96 k-points) on 4 vCPUs (AMD EPYC).", "Our DFT code, r²SCAN single point with band energies, 3 runs (14 atoms, 24 k-points): from 9 s (bands at 50 k-points) to 17 s (bands at 86 k-points) on 16 vCPUs (AMD EPYC), summing to 36 s.", "Our DFT code, r²SCAN single point with band energies (14 atoms, 24 k-points, bands at 10 k-points): 15 s on 4 vCPUs (AMD EPYC).", "Our DFT code, HSE06 single point with band energies (14 atoms, 24 k-points, bands at 3 k-points): 2.7 min on 16 vCPUs (AMD EPYC).", "Our DFT code, r²SCAN single point with band energies (14 atoms, 72 k-points, bands at 4 k-points): 21 s on 4 vCPUs (Intel Xeon).", "Our DFT code, r²SCAN DFPT Γ-point phonons, permittivity and Born charges with their ground state (14 atoms, 40 k-points, further k-points of its own for the field's response): 42 s on 16 vCPUs (AMD EPYC).", "pydefect, finite-size charge corrections, 18 runs: 2 to 4 s each on 4 vCPUs (Intel Xeon), summing to 42 s.", "Its runs, timed or not, include those on the perfect crystal, and any on an element, but not those behind its hull of competing phases."]}}